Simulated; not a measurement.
{"formula": "La2Pd2Cu", "space_group": "C2/m", "property": "relaxed structure and formation energy", "method": {"name": "r²SCAN", "program": "dft", "known_error": "On alloys and other crystals with few anions or none in our tests, it missed measured formation enthalpies by 0.05 eV per atom and volumes by 1.5% on average. Its competing phases and elements may have used any of our builds. Put on one zero, their energies agreed within 0.13 meV per atom in nine of ten, but about one magnetic run in fifty ended in another state."}, "notes": ["The hull is built from a list of measured and predicted phases of these elements, in the same method. Most of those were relaxed by a learned potential and then loosely by DFT, which in a few left the potential's cell as it was.", "In our tests the cohesive energies of 22 transition metals missed by 0.4 eV per atom on average, and a compound carries its elements' errors in proportion.", "The states at the Fermi level are averaged over about 0.1 eV.", "A label such as La1 counts that element's sites, in the structure's order.", "The formation energy is relative to double hcp La, fcc Pd (ferromagnetic in r²SCAN, unlike the real metal; the moments lower that metal by about 10 meV per Pd atom) and fcc Cu.", "Our list of phases has no other structure of this formula, so none was compared."], "structure": {"cell": {"a": 11.031, "b": 4.255, "c": 11.412, "beta": 119.48}, "sites": [["La", "4i", 0.0455, 0, 0.3569], ["La", "4i", 0.1898, 0, 0.1059], ["Pd", "4i", 0.3603, 0, 0.4166], ["Pd", "4i", 0.4714, 0, 0.1144], ["Cu", "4i", 0.2751, 0, 0.6809]], "relaxed_in": "r²SCAN", "before_relaxation": {"source": "a calculated one from the Alexandria database", "space_group": "C2/m", "cell": {"a": 11.105, "b": 4.285, "c": 11.316, "beta": 118.87}, "sites": [["La", "4i", 0.0384, 0, 0.3536], ["La", "4i", 0.1883, 0, 0.1074], ["Pd", "4i", 0.3592, 0, 0.4207], ["Pd", "4i", 0.4683, 0, 0.1137], ["Cu", "4i", 0.2792, 0, 0.6758]]}}, "values": {"formation_energy_eV_per_atom": -0.648, "energy_above_hull_meV_per_atom": 38, "cohesive_energy_eV_per_atom": 4.64, "band_gap_eV": 0.0, "states_at_fermi_level_per_eV_per_atom": 0.6, "unenhanced_sommerfeld_coefficient_mJ_per_K2_per_mol_of_atoms": 1.42, "density_g_per_cm3": 7.89, "volume_Å3_per_atom": 23.32, "magnetic_order": "none", "dimensions_of_bonding": 3, "is_polar": false, "nearest_neighbours_Å": {"Pd–Cu": 2.52, "La–Pd": 3.06, "La–Cu": 3.08}, "neighbours": {"La1": "4 Cu (2 at 3.08, 1 at 3.30 and 1 at 3.35 Å), 7 Pd at 3.11 to 3.26 Å and 2 La at 3.86 and 3.90 Å", "La2": "6 Pd at 3.06 to 3.25 Å, 2 Cu at 3.11 Å and 4 La (1 at 3.66, 1 at 3.90 and 2 at 3.91 Å)", "Pd1": "2 Cu at 2.52 Å, 1 Pd at 2.71 Å and 6 La at 3.09 to 3.25 Å", "Pd2": "1 Cu at 2.62 Å, 1 Pd at 2.97 Å and 7 La at 3.06 to 3.26 Å", "Cu": "3 Pd (2 at 2.52 and 1 at 2.62 Å) and 6 La at 3.08 to 3.35 Å"}, "lowest_mixture_of_other_formulas": [{"formula": "LaPd", "space_group": "Cmcm", "share_of_atoms": 0.7, "formation_energy_eV_per_atom": -0.844, "structure_is_from": "the Materials Project"}, {"formula": "LaPdCu4", "space_group": "Cmmm", "share_of_atoms": 0.3, "formation_energy_eV_per_atom": -0.319, "structure_is_from": "our own calculations"}], "energy_above_that_mixture_meV_per_atom": 38}, "notes_on_the_results": {"notes": ["DFT reaches this structure both by itself and after a learned potential has taken the relaxation's first steps. No distortion of lower symmetry was looked for, except any that an order of spins or orbitals brings, so the crystal may be unstable against one.", "The relaxed crystal is itself among the listed phases, one from Alexandria.", "No lower state came from starting with parallel or opposed spins."]}, "run_times": {"relaxation_and_ground_state": ["The learned potential PET-MAD, first guess at the structure, which DFT may not use (10 atoms): 12 s on 4 vCPUs (AMD EPYC).", "r²SCAN single point, 4 runs (10 atoms): from 15 s (144 k-points, light settings) to 28 s (48 k-points, spin-polarised) on 4 vCPUs (AMD EPYC), summing to 86 s.", "r²SCAN single point, 9 runs: from 8 s (10 atoms, 144 k-points, spin-polarised, light settings) to 29 s (20 atoms, 72 k-points, spin-polarised, light settings) on 16 vCPUs (AMD EPYC), summing to 2.3 min.", "r²SCAN relaxation, 2 runs (10 atoms): 11 s (100 k-points, 4 steps) and 25 s (200 k-points, 8 steps) on 16 vCPUs (AMD EPYC).", "r²SCAN single point with band energies (10 atoms, 240 k-points, bands at 283 k-points): 31 s on 16 vCPUs (AMD EPYC).", "Together these used 62 vCPU-minutes."]}}